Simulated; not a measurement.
{"formula": "Ti3RhPtIn3", "space_group": "P-6", "property": "orbital make-up of the electronic states", "method": {"name": "r²SCAN, with Löwdin's projections of the states", "program": "our DFT code", "known_error": "In our tests on 61 crystals, our DFT code and VASP agreed within 0.05 eV on a centre and 1 point on a share nine times in ten, but another choice of orbitals often changes a share by 10 to 60% of itself, and typically moves a centre by 0.1 eV, or by 0.3 for an early metal's d and 0.7 for a metal's p."}, "notes": ["Our DFT code projects the states on free atoms' orbitals, made orthogonal by Löwdin's method, and our own script averages over energy, so counts and shares are approximate.", "A shell's centre is the mean energy of the middle 80% of its filled states, over all its element's atoms, and its marks are the means around their 10% and 90% points. Its count includes its share of the bonds, so a formally empty shell has one too.", "Energies are from the Fermi level, and states are counted down to −12 eV, or −17 for Ti 3d, In 5s and In 5p. A shell may have gaps between its marks, so its centre is a mean and needn't be a level. Weight in a distant band can pull a mark far out, and the centre too.", "Densities of states are of both spins, and are converged to about 5%, except beside narrow peaks and in dips. Those at the Fermi level are averaged over about 0.1 eV, so beside a steep edge they take in its tail.", "The rest of the states lies in shells that aren't named, such as most elements' outer s, or in no orbital, as between the atoms. Most metals' empty p shells aren't projected on, so their neighbours' counts and shares take in part of that weight.", "These states are calculated without spin–orbit coupling, which would split In 5p and Pt 5d."], "caution": "The crystal's structure or ground state is in some doubt; see the notes after the results.", "structure": {"cell": {"a": 7.365, "c": 3.037}, "sites": [["Ti", "3j", 0.0754, 0.326, 0], ["Rh", "1b", 0, 0, 0.5], ["Pt", "1d", "1/3", "2/3", 0.5], ["In", "3k", 0.4294, 0.3332, 0.5]], "relaxed_in": "r²SCAN", "starting_structure": "a calculated one from the Open Quantum Materials Database"}, "values": {"filled_shells": {"Ti 3d": {"electrons_per_atom": 2.8, "centre_eV": -2.02, "lower_mark_eV": -4.9, "upper_mark_eV": -0.3}, "Rh 4d": {"electrons_per_atom": 8.3, "centre_eV": -3.23, "lower_mark_eV": -4.4, "upper_mark_eV": -1.9}, "Pt 5d": {"electrons_per_atom": 8.9, "centre_eV": -4.13, "lower_mark_eV": -5.3, "upper_mark_eV": -2.4}, "In 5s": {"electrons_per_atom": 1.1, "centre_eV": -6.24, "lower_mark_eV": -9.0, "upper_mark_eV": -2.2}, "In 5p": {"electrons_per_atom": 2.4, "centre_eV": -3.32, "lower_mark_eV": -7.3, "upper_mark_eV": -0.7}}, "states_at_the_fermi_level_per_eV_per_atom": 0.47, "mean_states_per_eV_per_atom_in_ranges_from_the_fermi_level": {"−1.5 to 0 eV": 0.62, "−0.3 to 0 eV": 0.58, "0 to 0.3 eV": 0.49, "0 to 1.5 eV": 1.08}, "shares_at_the_fermi_level_percent": {"Ti 3d": 65, "In 5p": 11, "Pt 5d": 8, "Rh 4d": 7, "In 5s": 2, "the rest": 6}, "states_at_the_fermi_level_per_eV_per_atom_of_its_element": {"Ti 3d": 0.81, "Rh 4d": 0.28, "Pt 5d": 0.28, "In 5s": 0.025, "In 5p": 0.14}}, "ground_state": {"method": "r²SCAN", "program": "our DFT code", "energy_above_hull_meV_per_atom": 2, "magnetic_order": "ferrimagnetic", "kind_of_order_is_decided_in_this_method": false}, "notes_on_the_results": {"notes": ["Within 1.5 eV of the Fermi level the density of states, per eV and atom and averaged over about 0.1 eV, is highest (1.74) at +1.30 eV. Within 1.5 eV of the Fermi level it is lowest (0.42) at +0.10 eV.", "The remaining notes are on the crystal's structure and ground state.", "DFT often gives a metal weak moments that the real one lacks, so this one's may not be real.", "In its magnetic order, a distortion strains the crystal by up to 0.4% and shifts atoms by up to 0.04 Å, which is averaged out in the structure that is given."]}, "run_times": {"this_property": ["Our DFT code, r²SCAN single point with density of states (8 atoms, 432 k-points, 2,662-point k-mesh for the density of states, spin-polarised): 2.6 min on 16 vCPUs (AMD EPYC)."]}}